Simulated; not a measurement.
{"formula": "Ba3Ag4Ga2", "space_group": "C2/m", "property": "electric field gradients and quadrupole couplings", "method": {"name": "r²SCAN", "program": "dft", "known_error": "These runs use the DFT code's usual PAW data, as the ground state did."}, "notes": ["The gradients are for atoms at rest. Vzz is the tensor's principal value of largest size. A coupling is the size of eQVzz/h, for the isotope's tabulated quadrupole moment Q (Stone, IAEA, INDC(NDS)-0833, 2021). A site's number counts its element's sites in the structure's order.", "The gradients are those of the magnetic state, whose order, uneven filling of the orbitals or slight distortion can give a site a gradient or an asymmetry that the structure's symmetry forbids. Where it makes a site's atoms differ, the largest is given. An NQR line leaves out the hyperfine field of that order, which would split it."], "caution": "Some of these results are doubtful; see the notes after them.", "values": {"sites": {"Ba1": {"Vzz_1e21_V_per_m2": 5.2, "asymmetry": 0.95, "isotope": "137Ba", "quadrupole_coupling_size_MHz": 29.7, "highest_NQR_line_MHz": 16.9}, "Ba2": {"Vzz_1e21_V_per_m2": -5.51, "asymmetry": 0.5, "isotope": "137Ba", "quadrupole_coupling_size_MHz": 31.4, "highest_NQR_line_MHz": 16.3}, "Ag1": {"Vzz_1e21_V_per_m2": 11.0, "asymmetry": 0.88}, "Ag2": {"Vzz_1e21_V_per_m2": 10.3, "asymmetry": 0.5}, "Ga": {"Vzz_1e21_V_per_m2": 2.6, "asymmetry": 0.84, "Vzz_axis": "at 85° to its shortest bond (to Ag)", "isotope": "69Ga", "quadrupole_coupling_size_MHz": 10.8, "highest_NQR_line_MHz": 5.98}}}, "structure": {"cell": {"a": 12.277, "b": 4.734, "c": 9.369, "beta": 100.77}, "sites": [["Ba", "2a", 0, 0, 0], ["Ba", "4i", 0.3298, 0, 0.333], ["Ag", "4i", 0.0571, 0, 0.3825], ["Ag", "4i", 0.2834, 0, 0.9358], ["Ga", "4i", 0.3955, 0, 0.7176]], "relaxed_in": "r²SCAN", "starting_structure": "a calculated one from the Alexandria database"}, "ground_state": {"method": "r²SCAN", "program": "dft", "energy_above_hull_meV_per_atom": 72, "magnetic_order": "ferromagnetic", "kind_of_order_is_decided_in_this_method": false}, "notes_on_the_results": {"notes": ["By Löwdin's projections in the DFT code, Ga's p orbital along the axis of Vzz holds 0.80 electrons, and the two across it 0.83 each on average. These counts move charge from anions to cations, so they compare only between sites with like neighbours, and to about 0.03 electron. In our tests an imbalance of under 0.2 electron followed the gradient poorly.", "At Ba1, Ba2, Ag1 and Ag2, a coarser mesh of k-points may change the gradient by up to a quarter, or by 0.04 × 10²¹ V/m² where it is small.", "Where the asymmetry is near 1, Vzz's sign and axis say little.", "The remaining notes are on the crystal's structure and ground state.", "The magnetic order is undecided, since a rougher run with opposed spins, which are slight within the atomic spheres, ended near or below parallel spins and wasn't followed up. DFT often gives a metal weak moments that the real one lacks, so this one's may not be real."]}, "run_times": {"this_property": ["r²SCAN single point with electric field gradients (9 atoms, 1,620 k-points, spin-polarised): 4.1 min on 16 vCPUs (Intel Xeon).", "r²SCAN single point with electric field gradients on a coarser k-mesh as a check (9 atoms, 768 k-points, spin-polarised): 54 s on 16 vCPUs (Intel Xeon).", "r²SCAN single point, 2 runs (9 atoms, 384 k-points, spin-polarised): 85 s to 1.9 min each on 16 vCPUs (AMD EPYC).", "Together these used 2.2 vCPU-hours."]}}